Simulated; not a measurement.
{"material": "amorphous Co₅₀Ti₅₀", "nominal_atomic_percent": {"Co": 50, "Ti": 50}, "how_its_cells_were_made": "The learned potential PET-OMat-S 1.0 cooled 4 melts of about 100 atoms (starting temperature 1500 to 1700 K) at 12 to 13 K/ps, with its pressure corrected to DFT's, to 45% of their starting temperature, and then to 300 K in a few ps. VASP, in r²SCAN at one k-point, with collinear spin from a ferromagnetic start, then relaxed each glass's atoms and volume at 0 K. So fast a quench leaves more disorder than a real glass has, and the composition may really crystallise or unmix.", "cell": "Number 2 of 4. One cell's values scatter about the glass's.", "atoms_in_the_cell": {"Co": 50, "Ti": 50}, "structure": {"method": "A learned potential's quench, relaxed in r²SCAN by VASP.", "cubic_cell_side_angstrom": 11.017, "positions_angstrom": {"Co": [[7.29, 3.08, 2.33], [9.51, 10.69, 9.86], [0.24, 3.27, 10.88], [4.96, 9.53, 5.31], [3.9, 9.85, 3.11], [7.92, 0.24, 2.77], [6.1, 9.06, 7.57], [7.64, 1.17, 10.05], [7.45, 5.45, 5.82], [9.58, 4.02, 5.75], [9.84, 6.06, 7.16], [4.84, 2.65, 2.88], [7.41, 7.08, 3.49], [1.55, 1.16, 0.24], [8.55, 4.74, 3.76], [2.81, 1.63, 3.78], [9.39, 2.25, 9.02], [1.53, 5.35, 10.34], [4.82, 10.15, 0.56], [10.28, 5.71, 0.15], [8.12, 7.76, 1.11], [4.42, 4.38, 8.72], [4.76, 2.61, 5.25], [0.04, 8.53, 4.25], [10.98, 4.37, 3.76], [0.62, 2.81, 7.25], [2.48, 8.87, 5.04], [3.02, 6.13, 5.68], [10.34, 0.22, 4.07], [4.07, 10.47, 7.69], [7.29, 1.98, 7.6], [8.16, 0.41, 5.24], [3.48, 5.65, 2.23], [7.96, 8.74, 9.45], [4.13, 8.42, 9.4], [1.25, 7.27, 1.28], [2.77, 3.32, 1.04], [6.44, 5.25, 10.29], [10.61, 10.73, 1.46], [5.66, 6.6, 1.64], [4.41, 1.78, 8.0], [4.27, 1.89, 10.68], [0.71, 10.08, 10.23], [5.84, 7.07, 5.88], [2.11, 9.85, 1.03], [9.71, 3.82, 1.72], [2.13, 0.92, 7.54], [1.78, 9.42, 7.88], [9.49, 9.34, 5.87], [0.11, 6.74, 8.97]], "Ti": [[1.7, 6.88, 3.65], [8.49, 3.73, 10.62], [5.72, 0.6, 3.72], [0.81, 4.94, 5.85], [3.78, 8.12, 6.97], [1.44, 10.35, 3.28], [10.06, 6.44, 2.45], [0.83, 7.67, 6.45], [1.93, 7.99, 9.94], [9.12, 9.19, 2.99], [6.01, 8.03, 10.72], [6.35, 1.27, 1.0], [3.02, 10.84, 9.86], [5.2, 3.97, 1.06], [7.21, 9.2, 5.11], [6.08, 2.87, 9.47], [3.27, 0.21, 5.48], [5.95, 0.44, 6.48], [9.45, 6.81, 4.96], [9.51, 1.48, 0.7], [0.34, 1.04, 9.04], [5.89, 4.97, 3.65], [9.26, 2.31, 3.58], [7.95, 4.36, 7.78], [8.6, 6.51, 9.78], [7.93, 10.1, 0.48], [5.07, 4.7, 6.41], [5.84, 10.8, 9.43], [4.51, 7.47, 4.02], [2.55, 5.68, 8.11], [8.06, 7.68, 7.28], [0.8, 2.14, 4.93], [9.5, 1.88, 6.6], [3.83, 5.86, 10.67], [2.91, 3.09, 6.62], [0.81, 2.12, 2.24], [6.2, 9.1, 2.39], [10.33, 8.47, 0.31], [2.91, 4.08, 3.85], [3.48, 0.86, 1.7], [5.71, 6.52, 8.41], [7.68, 5.43, 1.51], [2.41, 3.08, 9.55], [10.71, 4.35, 8.77], [0.47, 10.54, 6.16], [7.05, 2.89, 5.21], [1.13, 4.87, 1.68], [10.38, 8.93, 8.46], [3.62, 8.12, 1.41], [8.27, 10.61, 7.82]]}}, "density": {"method": "The volume that VASP's r²SCAN gave after the learned potential's quench.", "known_error": "Against 31 measured amorphous metals it was 3% high on average, and its root-mean-square error in a change was 9%.", "g_per_cm3": 6.63}}